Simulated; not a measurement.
{"formula": "YSc2IrO8", "space_group": "Cmmm", "property": "magnetic moments under pressure", "method": {"name": "r²SCAN, from cells of slightly less and more volume with the shape and atoms relaxed, at 0 K", "program": "dft", "known_error": "In our tests of r²SCAN on three strongly magnetic metals, the net moment's fall with pressure was within 12% of the measured one in two of them, but three times too small in YFe₂, and in 29 crystals whose d ln m/d ln V was 1 or more, another meta-GGA found no magnetic order in half, and typically differed by a factor of two in the rest."}, "notes": ["The values leave out spin–orbit coupling.", "The remaining notes are on the crystal's structure and ground state.", "Without a U, r²SCAN can turn an insulating oxide or halide with moments into a metal.", "The magnetic orders were compared without spin–orbit coupling, which is strong on Ir, and can change which is lowest.", "r²SCAN can give a metal moments that are too large, or that the real one lacks, and can choose the wrong order."], "structure": {"cell": {"a": 6.802, "b": 6.812, "c": 6.48}, "sites": [["Y", "2a", 0, 0, 0], ["Sc", "4l", 0, 0.5, 0.2427], ["Ir", "2d", 0, 0, 0.5], ["O", "4i", 0, 0.3161, 0], ["O", "4j", 0, 0.2788, 0.5], ["O", "8o", 0.1939, 0, 0.2895]], "relaxed_in": "r²SCAN", "starting_structure": "a calculated one from the Alexandria database"}, "values": {"log_moment_slope_with_log_volume": 1.03, "hydrostatic_bulk_modulus_GPa": 166}, "ground_state": {"method": "r²SCAN", "program": "dft", "energy_above_hull_meV_per_atom": 111, "magnetic_order": "antiferromagnetic"}, "notes_on_the_results": {"notes": ["With 2% less and more volume (steps of 0.02 in ln V), and the shape and atoms relaxed, in the same magnetic order, the pressure changes by +3.50 and −3.16 GPa, which is a bulk modulus of 166 GPa. Each 1% of volume changes a by 0.39%, b by 0.37% and c by 0.23%.", "The integral of the spin density's size, which is 0.17 μB per atom, changes by −1.67% when squeezed and by +2.45% when stretched, so d ln m/d ln V is 1.03."]}, "run_times": {"this_property": ["r²SCAN relaxation in a fixed cell, 6 runs (24 atoms, 300 k-points, spin-polarised): from 38 s (2 steps) to 1.8 min (5 steps) on 16 vCPUs (AMD EPYC), summing to 8.0 min."]}}